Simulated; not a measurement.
{"formula": "TiAu2Zn3", "space_group": "C2/m", "property": "electric field gradients and quadrupole couplings", "method": {"name": "r²SCAN", "program": "dft", "known_error": "These runs use the DFT code's usual PAW data, as the ground state did."}, "notes": ["The gradients are for atoms at rest. Vzz is the tensor's principal value of largest size. A coupling is the size of eQVzz/h, for the isotope's tabulated quadrupole moment Q (Stone, IAEA, INDC(NDS)-0833, 2021). A site's number counts its element's sites in the structure's order.", "Spin–orbit coupling is left out, which can move the gradients at and beside Au. In our tests it moved some heavy elements' by next to nothing, and Bi's in Bi₂Se₃ by over half.", "The gradients are those of the magnetic state, whose order, uneven filling of the orbitals or slight distortion can give a site a gradient or an asymmetry that the structure's symmetry forbids. Where it makes a site's atoms differ, the largest is given. An NQR line leaves out the hyperfine field of that order, which would split it.", "The remaining notes are on the crystal's structure and ground state.", "r²SCAN can give a metal moments that are too large, or that the real one lacks, and can choose the wrong order."], "caution": "Some of these results are doubtful; see the notes after them.", "values": {"sites": {"Ti": {"Vzz_1e21_V_per_m2": -1.31, "asymmetry": 0.96, "isotope": "49Ti", "quadrupole_coupling_size_MHz": 7.84, "highest_NQR_line_MHz": 1.51}, "Au1": {"Vzz_1e21_V_per_m2": 10.5, "asymmetry": 0.17, "Vzz_axis": "at 72° to its shortest bond (to Zn)", "isotope": "197Au", "quadrupole_coupling_size_MHz": 138, "highest_NQR_line_MHz": 69.6}, "Au2": {"Vzz_1e21_V_per_m2": 4.94, "asymmetry": 0.98, "isotope": "197Au", "quadrupole_coupling_size_MHz": 65.3, "highest_NQR_line_MHz": 37.6}, "Zn1": {"Vzz_1e21_V_per_m2": -2.33, "asymmetry": 0.41, "isotope": "67Zn", "quadrupole_coupling_size_MHz": 6.88, "highest_NQR_line_MHz": 2.0}, "Zn2": {"Vzz_1e21_V_per_m2": 5.04, "asymmetry": 0.64, "isotope": "67Zn", "quadrupole_coupling_size_MHz": 14.9, "highest_NQR_line_MHz": 4.18}, "Zn3": {"Vzz_1e21_V_per_m2": 5.94, "asymmetry": 0.08, "isotope": "67Zn", "quadrupole_coupling_size_MHz": 17.5, "highest_NQR_line_MHz": 5.25}}}, "structure": {"cell": {"a": 13.247, "b": 4.256, "c": 8.371, "beta": 125.08}, "sites": [["Ti", "4i", 0.1096, 0, 0.0205], ["Au", "4i", 0.2083, 0, 0.7617], ["Au", "4i", 0.4317, 0, 0.7948], ["Zn", "4i", 0.0388, 0, 0.3789], ["Zn", "4i", 0.2768, 0, 0.4197], ["Zn", "4i", 0.3627, 0, 0.1657]], "relaxed_in": "r²SCAN", "starting_structure": "a calculated one from the Alexandria database"}, "ground_state": {"method": "r²SCAN", "program": "dft", "energy_above_hull_meV_per_atom": 37, "magnetic_order": "antiferromagnetic"}, "notes_on_the_results": {"notes": ["By Löwdin's projections in the DFT code, Au1's d orbitals hold 9.71 electrons, and dxy + dx²−y² − (dxz + dyz)/2 − dz² is 0.00, with z along the axis of Vzz; Au2's d orbitals hold 9.66 electrons, and dxy + dx²−y² − (dxz + dyz)/2 − dz² is +0.01, with z along the axis of Vzz. These counts move charge from anions to cations, so they compare only between sites with like neighbours, and to about 0.03 electron. A positive imbalance makes Vzz more positive, but uneven p orbitals, which aren't counted, often outweigh it.", "The gradient at Au1 and Au2 is less sure than the known error says. Those of linear gold(I) were 11 to 38% too small, and those of square-planar gold(III) up to 1.9 mm/s off, most of all where the measured one is near zero.", "At Ti, Zn1, Zn2 and Zn3, a coarser mesh of k-points may change the gradient by up to a quarter, or by 0.04 × 10²¹ V/m² where it is small.", "Where the asymmetry is near 1, Vzz's sign and axis say little."]}, "run_times": {"this_property": ["r²SCAN single point with electric field gradients (24 atoms, 480 k-points, spin-polarised): 4.9 min on 16 vCPUs (Intel Xeon).", "r²SCAN single point with electric field gradients on a coarser k-mesh as a check (24 atoms, 240 k-points, spin-polarised): 60 s on 16 vCPUs (Intel Xeon).", "r²SCAN single point (24 atoms, 240 k-points, spin-polarised): 76 s on 16 vCPUs (AMD EPYC).", "Together these used 1.9 vCPU-hours."]}}